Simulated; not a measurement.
{"formula": "SrAs2S4", "space_group": "Cc", "property": "lattice thermal conductivity", "of": {"temperature_K": 300}, "method": {"name": "harmonic phonons by finite displacements in r²SCAN+rVV10", "program": "Our DFT code for the forces and phonopy 4.13 for the interpolation, with our own scripts for the force constants and sums", "known_error": "In our tests of r²SCAN, 11 of 136 crystals with a measured structure had an imaginary mode, and in 7 crystals whose lowest mode was at 20i to 73i cm⁻¹, VASP's lay within 9 cm⁻¹ of it."}, "notes": ["Wavevectors q are in the reciprocal axes of the conventional cell.", "The remaining notes are on the crystal's structure and ground state.", "The gap in r²SCAN+rVV10 is typically 20 to 30% too narrow, by our tests."], "values": {"conductivity_W_per_m_K": null}, "structure": {"cell": {"a": 11.285, "b": 9.164, "c": 8.833, "beta": 128.68}, "sites": [["Sr", "4a", 0, 0.1229, 0], ["As", "4a", 0.0157, 0.4831, 0.2324], ["As", "4a", 0.2811, 0.2436, 0.8323], ["S", "4a", 0.1671, 0.4025, 0.1726], ["S", "4a", 0.2795, 0.0064, 0.9167], ["S", "4a", 0.4317, 0.3527, 0.1172], ["S", "4a", 0.472, 0.2421, 0.7958]], "relaxed_in": "r²SCAN+rVV10", "starting_structure": "a calculated one from the Alexandria database"}, "ground_state": {"method": "r²SCAN+rVV10", "program": "our DFT code", "energy_above_hull_meV_per_atom": 85, "magnetic_order": "none"}, "notes_on_the_results": {"notes": ["No conductivity was calculated, since the Boltzmann equation needs every phonon to be real.", "There are imaginary modes at 1 of the 6 wavevectors that were calculated. The lowest calculated mode is 20i cm⁻¹ at the zone-boundary point q = (1, 0, 0). It has 50% of its kinetic energy on S and 45% on As. So the crystal would probably distort at 0 K, unless zero-point motion prevents it. Heat can make such a structure stable, which harmonic phonons can't show.", "The remaining notes are on the crystal's structure and ground state.", "Another structure of this formula, one from the Materials Project in space group P1, lies 19 meV per atom below the crystal."]}, "run_times": {"this_property": ["Our DFT code, r²SCAN+rVV10 single point, 190 runs: from 9 s (14 atoms, 96 k-points) to 78 s (28 atoms, 48 k-points) on 16 vCPUs, summing to 1.7 h.", "Our DFT code, r²SCAN DFPT permittivity and Born charges with their ground state (14 atoms, 45 k-points, further k-points of its own for the field's response): 75 s on 16 vCPUs (Intel Xeon).", "phonopy, phonon spectrum and thermal properties from given force constants (14 atoms): 5 s on 4 vCPUs (AMD EPYC).", "phonopy, phonon density of states from given force constants (14 atoms): 3 s on 4 vCPUs (AMD EPYC).", "Together these used 28 vCPU-hours."]}}